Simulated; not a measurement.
{"material": "amorphous SiO₂/largely crystalline HfO₂ with an oxide layer of 75% Pa and 25% Nb", "family": "dipole layers between amorphous silica and largely crystalline hafnia", "design": {"dopant": "Nb", "codopant": "Pa", "share": 75}, "added_cations_1e14_per_cm2": {"Nb": 1.81, "Pa": 5.44}, "method": "Learned potentials made this structure. NEP89 quenched the two films, and PET-MAD relaxed them, and then, with every mass set to 25 u, melted the middle of the stack at 5000 K, held it at 3200 K for 4.5 ps, cooled it to 1400 K in 9 ps and then to 100 K, and relaxed it. r²SCAN at 500 eV (PAW, Γ point, dipole correction) then relaxed it for up to 12 steps, towards 0.12 eV/Å. Atoms tagged 0 stayed where the potentials put them, and those tagged 2 moved as one body. The undoped stacks' and crystalline oxides' values were calculated beforehand in the DFT code, with the same PAW files. A threshold shift is the vacuum step of a blank, which is the same stack with a layer of HfO₂, less this stack's.", "check_against_measurements": "This method missed its check: for six elements, differences between mean shifts were 0.32 V off, where 0.25 was allowed and predicting no change gives 0.44. That supports a large change's direction, and not its size. The other quantities are unchecked. No measured shift was compared for Nb. No measured shift was compared for Pa.", "limits": "There is no silicon channel, gate metal or fixed charge, and the layer was put at the interface by hand. The potentials have no explicit long-range electrostatics. PET-MAD's energies favour large dipoles more than r²SCAN's do, so it probably exaggerates differences between layers. The slab's free faces can set its gap. The melt's height is fixed by an assumed volume for each oxide, which the added thickness mostly repeats.", "note": "This is one small glass. Its step scatters from glass to glass by 0.6 to 1.2 V, depending on the layer, so only the mean of many is a prediction. A state's shares are as the DFT code divides it among the atoms, and another division would give other shares.", "zero_of_the_shifts": "The blank only adds HfO₂ to HfO₂, which should shift nothing, yet its vacuum step lies 0.26 ± 0.05 V from that of the stack with no layer, for an unknown cause. So the zero of these shifts is unsure by about that much, and those from the blank were mostly more negative than the measured ones. This layer's mean shift is negative from the blank and positive from the stack with no layer, so the calculation doesn't show which way it moves a threshold.", "threshold_shift_of_all_cells_V": {"mean": -0.155, "standard_error": 0.06, "cells": 128, "mean_from_the_stack_with_no_layer": 0.11}, "r2SCAN": {"vacuum_step_hafnia_less_silica_eV": -1.488, "slab_gap_eV": 2.939, "highest_filled_state_shares": {"Si": 0.0, "O": 0.89, "Hf": 0.02, "Pa": 0.08, "Nb": 0.01}, "lowest_empty_state_shares": {"Si": 0.0, "O": 0.12, "Hf": 0.01, "Pa": 0.86, "Nb": 0.01}, "threshold_shift_V": -0.052, "largest_force_left_eV_per_angstrom": 0.086, "dopants": {"Nb": {"effective_coordination_number": 5.05, "oxygen_bond_angstrom": 1.946, "share_of_its_oxygens_on_Si": 0.36, "share_of_its_oxygens_on_Hf": 0.27}, "Pa": {"effective_coordination_number": 5.71, "oxygen_bond_angstrom": 2.199, "share_of_its_oxygens_on_Si": 0.09, "share_of_its_oxygens_on_Hf": 0.75}}, "Si_O_Si_bridges": 42, "oxygens_on_one_Si": 12, "O_O_bonds": 0}, "structure_from_the_learned_potentials": {"cell_angstrom": [10.5, 10.5, 30.0], "elements": "Si O Si O O O O Si Si Si O Si Si O O O O O Si O O O Si Si O O Si O O Si Si O Si O O O O O Si O O Si O O O O O Si Si O O O O Si Si O O O O O O Si Si O O O O Si O Si O O O Hf Hf O Hf Hf O Hf Hf O O O O O O O O O Hf Hf Hf O O O O O O O Hf Hf Hf Hf O O O O Hf O O O Hf O O Hf O O O O O Hf O O O O O Hf O O O O Hf O Hf Hf Hf Hf O O O O O Hf Pa O O O Nb O O O Pa O Pa O O O O Pa O O Pa O O O O O Nb O O Pa", "tags": "1111100100001101100111010101011000010011100001010010110000011100101110112221112112112111112221111212111212121111121222121121221211121111121112211111111111111111111111111111", "positions_angstrom": [[6.515, 6.72, 9.77], [3.914, 5.635, 16.774], [1.538, 4.425, 10.579], [2.093, 9.743, 13.477], [7.105, 0.334, 9.604], [4.228, 0.771, 6.007], [3.615, 0.023, 8.361], [0.068, 6.901, 10.091], [8.544, 1.323, 6.122], [1.654, 8.799, 6.627], [7.317, 7.693, 6.104], [6.32, 3.353, 6.159], [6.956, 4.119, 11.464], [7.084, 3.124, 10.154], [10.498, 6.438, 8.548], [5.484, 3.828, 12.074], [7.04, 5.657, 10.889], [3.289, 8.769, 6.458], [4.272, 9.977, 6.976], [6.79, 8.243, 10.2], [4.685, 9.11, 13.651], [4.755, 9.852, 10.476], [1.027, 1.058, 5.838], [5.761, 2.896, 9.217], [3.034, 5.487, 8.024], [4.685, 1.902, 9.91], [7.544, 6.204, 6.746], [9.25, 7.74, 10.596], [8.376, 9.32, 7.987], [3.582, 10.325, 13.52], [7.594, 3.384, 14.212], [3.107, 3.1, 7.133], [0.102, 6.146, 6.968], [7.594, 2.522, 5.574], [7.888, 10.376, 5.707], [9.344, 6.181, 15.67], [9.104, 5.886, 6.439], [1.35, 9.315, 8.168], [3.846, 0.704, 10.614], [9.771, 10.374, 9.904], [0.396, 5.54, 10.885], [2.081, 4.222, 7.668], [1.308, 1.248, 7.444], [0.946, 4.78, 6.661], [2.177, 1.953, 5.06], [1.426, 3.3, 11.709], [8.712, 1.345, 7.767], [6.354, 9.736, 10.562], [7.343, 9.203, 6.707], [6.665, 4.953, 6.166], [7.518, 8.31, 14.041], [1.139, 9.95, 5.58], [6.909, 10.205, 12.008], [3.958, 5.475, 9.369], [8.544, 0.18, 8.891], [5.803, 9.532, 7.099], [6.145, 2.661, 7.637], [0.892, 7.412, 6.318], [7.179, 6.339, 8.325], [3.972, 0.734, 14.808], [1.401, 3.76, 9.09], [1.298, 3.11, 13.308], [2.012, 0.276, 8.555], [4.918, 3.121, 5.322], [2.971, 5.194, 10.625], [10.025, 1.533, 5.478], [2.234, 0.699, 10.119], [10.172, 9.102, 10.871], [5.021, 4.309, 9.162], [3.613, 2.255, 5.833], [4.879, 6.765, 9.6], [1.024, 8.206, 10.492], [1.853, 9.966, 23.091], [8.859, 8.294, 24.222], [0.12, 5.858, 22.613], [0.394, 6.416, 20.703], [8.872, 2.975, 21.997], [4.771, 3.7, 13.884], [8.868, 4.868, 23.119], [3.391, 5.82, 18.696], [5.164, 8.167, 20.537], [7.11, 7.049, 24.349], [7.172, 1.58, 18.041], [7.202, 1.382, 21.724], [5.357, 1.902, 23.796], [8.791, 10.457, 19.563], [5.159, 7.278, 18.709], [6.98, 9.13, 20.702], [0.548, 4.415, 13.951], [5.296, 2.006, 19.988], [3.6, 0.567, 23.628], [7.101, 0.566, 23.64], [5.356, 8.303, 24.215], [10.312, 1.487, 17.836], [3.63, 3.928, 21.588], [6.48, 4.478, 14.656], [0.162, 9.324, 20.863], [3.612, 9.489, 24.932], [9.293, 2.87, 19.781], [8.86, 1.898, 23.812], [0.108, 0.908, 19.708], [8.864, 2.71, 17.362], [3.436, 0.713, 19.788], [3.62, 5.861, 22.612], [5.26, 10.009, 19.036], [1.858, 1.902, 23.794], [7.231, 4.168, 17.713], [1.848, 7.396, 22.415], [5.51, 8.783, 17.295], [3.649, 1.388, 21.8], [6.698, 6.491, 20.667], [3.603, 1.605, 17.866], [1.916, 2.944, 22.015], [5.37, 4.875, 23.109], [8.769, 5.889, 19.428], [0.099, 0.564, 23.639], [5.35, 7.395, 22.409], [3.609, 7.047, 24.352], [2.456, 7.598, 18.552], [0.105, 9.484, 24.94], [6.679, 9.944, 16.175], [6.912, 0.531, 19.852], [7.099, 9.487, 24.94], [1.728, 10.182, 18.961], [1.869, 4.872, 23.11], [0.11, 7.044, 24.358], [7.113, 3.915, 21.561], [7.124, 5.859, 22.611], [0.16, 3.998, 21.527], [1.564, 3.52, 16.24], [3.45, 9.318, 20.737], [5.358, 9.967, 23.08], [6.864, 5.924, 18.742], [3.57, 6.614, 20.699], [2.745, 1.944, 15.95], [10.422, 4.696, 19.475], [5.362, 2.976, 21.999], [1.856, 8.298, 24.22], [0.091, 7.878, 18.759], [5.105, 4.669, 19.075], [10.463, 1.471, 21.803], [8.862, 7.391, 22.414], [8.853, 9.962, 23.094], [1.741, 8.116, 20.386], [8.579, 8.147, 15.773], [0.549, 1.71, 13.648], [8.705, 3.062, 15.36], [1.591, 6.462, 15.899], [0.451, 5.018, 15.764], [10.013, 4.391, 17.497], [0.285, 8.611, 15.043], [3.804, 0.854, 12.238], [3.861, 6.989, 15.171], [3.608, 8.758, 16.523], [6.688, 10.316, 14.052], [1.433, 0.325, 15.884], [8.945, 10.479, 14.64], [1.844, 4.699, 19.041], [2.783, 2.961, 13.97], [8.989, 8.196, 20.016], [10.131, 9.681, 12.355], [3.941, 5.515, 13.811], [5.427, 2.943, 17.834], [5.798, 7.363, 15.906], [8.052, 3.777, 12.656], [1.863, 2.001, 20.146], [7.503, 7.782, 18.001], [6.61, 2.035, 14.057], [0.257, 10.334, 14.028], [4.563, 3.028, 15.928], [9.623, 9.331, 17.128], [1.242, 9.019, 17.051]]}, "structure_after_r2SCAN": {"cell_angstrom": [10.5, 10.5, 30.0], "elements": "Si O Si O O O O Si Si Si O Si Si O O O O O Si O O O Si Si O O Si O O Si Si O Si O O O O O Si O O Si O O O O O Si Si O O O O Si Si O O O O O O Si Si O O O O Si O Si O O O Hf Hf O Hf Hf O Hf Hf O O O O O O O O O Hf Hf Hf O O O O O O O Hf Hf Hf Hf O O O O Hf O O O Hf O O Hf O O O O O Hf O O O O O Hf O O O O Hf O Hf Hf Hf Hf O O O O O Hf Pa O O O Nb O O O Pa O Pa O O O O Pa O O Pa O O O O O Nb O O Pa", "tags": "1111100100001101100111010101011000010011100001010010110000011100101110112221112112112111112221111212111212121111121222121121221211121111121112211111111111111111111111111111", "positions_angstrom": [[6.473, 6.775, 9.733], [3.771, 5.713, 17.07], [1.497, 4.481, 10.565], [1.891, 10.058, 13.506], [7.098, 0.361, 9.595], [4.228, 0.771, 6.007], [3.615, 0.023, 8.361], [0.052, 6.96, 10.074], [8.544, 1.323, 6.122], [1.654, 8.799, 6.627], [7.317, 7.693, 6.104], [6.32, 3.353, 6.159], [6.83, 4.226, 11.472], [7.014, 3.171, 10.216], [10.498, 6.438, 8.548], [5.334, 3.991, 12.059], [6.971, 5.742, 10.884], [3.289, 8.769, 6.458], [4.272, 9.977, 6.976], [6.743, 8.302, 10.162], [4.474, 9.322, 13.741], [4.72, 9.922, 10.527], [1.027, 1.058, 5.838], [5.744, 2.932, 9.209], [3.034, 5.487, 8.024], [4.651, 1.949, 9.896], [7.544, 6.204, 6.746], [9.224, 7.792, 10.573], [8.376, 9.32, 7.987], [3.402, 10.556, 13.581], [7.374, 3.625, 14.238], [3.107, 3.1, 7.133], [0.102, 6.146, 6.968], [7.594, 2.522, 5.574], [7.888, 10.376, 5.707], [9.237, 6.572, 15.74], [9.104, 5.886, 6.439], [1.35, 9.315, 8.168], [3.815, 0.773, 10.629], [9.772, 10.41, 9.905], [0.384, 5.616, 10.885], [2.081, 4.222, 7.668], [1.308, 1.248, 7.444], [0.946, 4.78, 6.661], [2.177, 1.953, 5.06], [1.292, 3.399, 11.729], [8.712, 1.345, 7.767], [6.323, 9.787, 10.557], [7.343, 9.203, 6.707], [6.665, 4.953, 6.166], [7.182, 8.511, 14.182], [1.139, 9.95, 5.58], [6.864, 10.247, 12.014], [3.944, 5.498, 9.366], [8.544, 0.18, 8.891], [5.803, 9.532, 7.099], [6.145, 2.661, 7.637], [0.892, 7.412, 6.318], [7.179, 6.339, 8.325], [3.787, 1.004, 14.841], [1.39, 3.779, 9.094], [1.046, 3.311, 13.322], [2.012, 0.276, 8.555], [4.918, 3.121, 5.322], [2.952, 5.211, 10.622], [10.025, 1.533, 5.478], [2.22, 0.727, 10.116], [10.146, 9.141, 10.881], [5.022, 4.353, 9.143], [3.613, 2.255, 5.833], [4.84, 6.811, 9.561], [1.005, 8.263, 10.51], [1.411, 10.583, 23.154], [8.417, 8.912, 24.284], [-0.322, 6.475, 22.675], [-0.079, 7.044, 20.769], [8.424, 3.58, 22.069], [4.588, 3.806, 13.864], [8.427, 5.486, 23.181], [3.047, 6.33, 18.889], [4.767, 8.795, 20.609], [6.668, 7.667, 24.412], [6.704, 2.223, 18.116], [6.768, 2.012, 21.78], [4.915, 2.52, 23.858], [8.339, 10.986, 19.633], [4.74, 7.834, 18.815], [6.513, 9.8, 20.837], [0.308, 4.63, 13.957], [4.835, 2.56, 20.048], [3.158, 1.184, 23.691], [6.659, 1.184, 23.702], [4.915, 8.92, 24.277], [9.845, 1.92, 17.908], [3.18, 4.544, 21.657], [6.24, 4.715, 14.619], [-0.253, 9.946, 20.956], [3.17, 10.106, 24.994], [8.872, 3.455, 19.812], [8.418, 2.516, 23.874], [-0.31, 1.414, 19.787], [8.477, 3.223, 17.489], [3.023, 1.326, 19.844], [3.178, 6.479, 22.674], [4.88, 10.546, 19.018], [1.417, 2.52, 23.856], [6.812, 4.798, 17.717], [1.406, 8.013, 22.477], [5.214, 9.276, 17.366], [3.197, 2.012, 21.867], [6.411, 7.186, 20.725], [3.229, 2.166, 17.934], [1.469, 3.547, 22.071], [4.928, 5.492, 23.171], [8.395, 6.481, 19.381], [-0.343, 1.182, 23.701], [4.908, 8.012, 22.471], [3.167, 7.665, 24.414], [2.039, 8.058, 18.59], [-0.337, 10.102, 25.002], [6.463, 10.206, 16.112], [6.469, 1.144, 19.901], [6.657, 10.105, 25.002], [1.345, 10.713, 18.983], [1.427, 5.49, 23.172], [-0.332, 7.661, 24.421], [6.676, 4.541, 21.636], [6.683, 6.476, 22.674], [-0.293, 4.609, 21.588], [1.281, 3.787, 16.293], [3.048, 9.924, 20.773], [4.917, 10.585, 23.142], [6.475, 6.528, 18.784], [3.139, 7.236, 20.782], [2.508, 2.256, 15.983], [10.004, 5.266, 19.529], [4.92, 3.588, 22.044], [1.414, 8.915, 24.282], [-0.294, 8.57, 18.894], [4.818, 5.24, 19.368], [10.013, 2.08, 21.863], [8.42, 8.009, 22.476], [8.411, 10.579, 23.156], [1.31, 8.711, 20.443], [8.32, 8.496, 15.834], [0.238, 1.928, 13.632], [8.427, 3.391, 15.454], [1.53, 6.638, 15.877], [0.242, 5.306, 15.761], [9.76, 4.818, 17.55], [0.071, 8.906, 15.155], [3.762, 0.999, 12.259], [3.75, 7.126, 15.354], [3.373, 8.975, 16.502], [6.442, 10.544, 13.998], [1.186, 0.664, 15.909], [8.667, 10.609, 14.518], [1.463, 5.276, 19.242], [2.527, 3.156, 14.001], [8.526, 8.785, 20.152], [10.052, 9.733, 12.364], [3.775, 5.662, 14.018], [4.99, 3.667, 17.882], [5.596, 7.561, 16.278], [7.901, 3.944, 12.698], [1.413, 2.546, 20.204], [7.15, 8.457, 18.212], [6.38, 2.281, 14.054], [0.05, 10.542, 14.01], [4.35, 3.292, 15.933], [9.321, 9.784, 17.073], [0.92, 9.452, 17.16]]}, "run_times": ["melt and quench of 2 cells with the learned potential PET-MAD, 64 runs (172 atoms): 2,257 to 5,533 s each on 4 vCPUs (AMD EPYC, Intel Xeon).", "r²SCAN relaxation, 128 runs (172 atoms): 308 to 2,374 s each on 16 vCPUs (AMD EPYC, Intel Xeon).", "HSE06 single point, 4 runs (172 atoms): 555 to 691 s each on 16 vCPUs (AMD EPYC)."]}